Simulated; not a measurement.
{"formula": "ZnCrN2", "space_group": "Pna2_1", "property": "relaxed structure and formation energy", "method": {"name": "r²SCAN", "program": "dft", "known_error": "On magnetic metals in our tests, it missed measured formation enthalpies by 0.08 eV per atom and volumes by 2% on average. Its competing phases and elements may have used any of our builds. Put on one zero, their energies agreed within 0.13 meV per atom in nine of ten, but about one magnetic run in fifty ended in another state."}, "notes": ["A learned potential took the relaxation's first steps, and DFT finished it. No distortion of lower symmetry was looked for, except any that an order of spins or orbitals brings, so the crystal may be unstable against one.", "The hull is built from a list of measured and predicted phases of these elements, in the same method. Most of those were relaxed by a learned potential and then loosely by DFT, which in a few left the potential's cell as it was.", "In our tests the cohesive energies of 22 transition metals missed by 0.4 eV per atom on average, and a compound carries its elements' errors in proportion.", "A label such as N1 counts that element's sites, in the structure's order.", "The formation energy is relative to hcp Zn, antiferromagnetic bcc Cr and N₂ molecules.", "The relaxed crystal is itself among the listed phases, one from the Materials Project.", "r²SCAN can give a metal moments that are too large, or that the real one lacks, and can choose the wrong order."], "caution": "Some of these results are doubtful; see the notes after them.", "structure": {"cell": {"a": 5.511, "b": 6.328, "c": 5.162}, "sites": [["Zn", "4a", 0.0891, 0.122, 0], ["Cr", "4a", 0.076, 0.6268, 0.0025], ["N", "4a", 0.0667, 0.612, 0.641], ["N", "4a", 0.1007, 0.1394, 0.6058]], "relaxed_in": "r²SCAN", "before_relaxation": {"source": "a calculated one from the Materials Project", "space_group": "Pna2_1", "cell": {"a": 5.546, "b": 6.375, "c": 5.233}, "sites": [["Zn", "4a", 0.0889, 0.1211, 0], ["Cr", "4a", 0.075, 0.6269, 0.0034], ["N", "4a", 0.0658, 0.6112, 0.646], ["N", "4a", 0.1031, 0.1401, 0.6076]]}}, "values": {"formation_energy_eV_per_atom": -0.411, "energy_above_hull_meV_per_atom": 57, "cohesive_energy_eV_per_atom": 4.05, "band_gap_eV": 0.0, "states_at_fermi_level_per_eV_per_atom": 0.08, "unenhanced_sommerfeld_coefficient_mJ_per_K2_per_mol_of_atoms": 0.19, "density_g_per_cm3": 5.37, "volume_Å3_per_atom": 11.25, "magnetic_order": "ferromagnetic", "kind_of_order_is_decided_in_this_method": true, "net_moment_μB_per_formula_unit": 2.0, "dimensions_of_bonding": 3, "is_polar": true, "nearest_neighbours_Å": {"Cr–N": 1.85, "Zn–N": 2.02}, "neighbours": {"Zn": "4 N (1 at 2.02, 2 at 2.03 and 1 at 2.04 Å) [ZnN₄ tetrahedron]", "Cr": "4 N (2 at 1.85, 1 at 1.86 and 1 at 1.87 Å) [CrN₄ tetrahedron]", "N1": "2 Cr at 1.85 and 1.87 Å and 2 Zn at 2.02 and 2.03 Å", "N2": "2 Cr at 1.85 and 1.86 Å and 2 Zn at 2.03 and 2.04 Å"}, "shortest_distances_of_other_pairs_Å": {"Zn–Cr": 3.11, "Cr–Cr": 3.15, "Zn–Zn": 3.16}, "lowest_mixture_of_other_formulas": [{"formula": "Zn3CrN4", "space_group": "Pmn2_1", "share_of_atoms": 0.667, "formation_energy_eV_per_atom": -0.272, "structure_is_from": "Alexandria"}, {"formula": "CrN", "space_group": "Fm-3m", "share_of_atoms": 0.333, "formation_energy_eV_per_atom": -0.862, "structure_is_from": "the Materials Project"}], "energy_above_that_mixture_meV_per_atom": 57}, "notes_on_the_results": {"notes": ["The states at the Fermi level are averaged over about 0.1 eV. Its bands overlap so little that this average may be what gives it most of them, so they and the Sommerfeld coefficient are only rough.", "Through its 4 N, Zn shares corners with 4 Zn (Zn–N–Zn 102 to 104°) and 8 Cr. Through its 4 N, Cr shares corners with 8 Zn and 4 Cr (Cr–N–Cr 116 to 117°).", "Learned potentials relaxed some other structures of this formula and put them higher, and DFT didn't calculate them. The nearest is in space group P6_3mc, and is estimated to lie about 190 meV per atom higher.", "It has no gap, as the valence and conduction bands overlap, by at least 0.10 eV.", "Its bands, in r²SCAN, touch or overlap only slightly, and that functional can close a real gap."]}, "run_times": {"relaxation_and_ground_state": ["The learned potential PET-OMat, first guess at the structure, which DFT may not use (16 atoms): 9 s on 4 vCPUs (AMD EPYC).", "r²SCAN single point, 2 runs (16 atoms): 20 s (240 k-points, light settings) and 25 s (54 k-points, spin-polarised) on 4 vCPUs (AMD EPYC).", "r²SCAN single point, 21 runs (spin-polarised): from 12 s (16 atoms, 240 k-points, light settings) to 56 s (32 atoms, 120 k-points, light settings) on 16 vCPUs (AMD EPYC), summing to 8.1 min.", "r²SCAN relaxation, 2 runs (spin-polarised): 25 s (16 atoms, 200 k-points, 6 steps) and 41 s (32 atoms, 48 k-points, 5 steps) on 16 vCPUs (AMD EPYC).", "r²SCAN single point with band energies, 7 runs (16 atoms, 490 k-points, spin-polarised): from 28 s (bands at 7 k-points) to 57 s (bands at 350 k-points) on 16 vCPUs (AMD EPYC), summing to 4.8 min.", "Together these used 3.8 vCPU-hours."]}}